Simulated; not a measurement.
{"formula": "C4H14Br2N2", "space_group": "P2_1/c", "property": "relaxed structure and formation energy", "method": {"name": "r²SCAN+rVV10", "program": "dft", "known_error": "On molecular and organic crystals with hydrogen in our tests, none with a Hubbard U, it put 14 formation energies 0.1 eV per atom below their measured enthalpies, and made volumes 5% too small, on average. Its competing phases and elements may have used any of our builds. Put on one zero, their energies agreed within 0.13 meV per atom in nine of ten, but about one magnetic run in fifty ended in another state."}, "notes": ["A learned potential took the relaxation's first steps, and DFT finished it. No distortion of lower symmetry was looked for, except any that an order of spins or orbitals brings, so the crystal may be unstable against one.", "The hull is built from a list of measured and predicted phases of these elements, in the same method. Most of those were relaxed by a learned potential and then loosely by DFT, which in a few left the potential's cell as it was.", "The formation energy leaves out zero-point energy, which matters with so much hydrogen, and in our tests those of compounds rich in N–H bonds lay 0.06 to 0.19 eV per atom below their measured enthalpies.", "The cohesive energy is relative to free atoms, and not to free molecules.", "An organic compound can lie far above the hull and still keep, since its bonds change only over high barriers.", "The groups are judged by their atoms' distances, and leave out bonds to metals.", "A label such as C1 counts that element's sites, in the structure's order.", "The formation energy is relative to graphite, H₂ molecules, N₂ molecules and solid Br₂.", "Our list of phases has no other structure of this formula, so none was compared.", "In a crystal of molecules, the gap in r²SCAN+rVV10 was typically 35 to 45% narrower than by G₀W₀ in our tests."], "values": {"formation_energy_eV_per_atom": -0.355, "energy_above_hull_meV_per_atom": 60, "cohesive_energy_eV_per_atom": 3.81, "band_gap_eV": 5.32, "gap_is_direct": false, "least_direct_gap_eV": 5.42, "density_g_per_cm3": 1.91, "volume_Å3_per_atom": 9.87, "magnetic_order": "none", "covalent_groups_of_non_metals_per_formula_unit": {"C4H14N2": 1}, "dimensions_of_bonding": 0, "is_polar": false, "nearest_neighbours_Å": {"H–N": 1.03, "C–H": 1.09, "H–Br": 2.33}, "neighbours": {"C1": "2 H at 1.09 Å (109° apart), 1 N at 1.49 Å and 1 C at 1.51 Å (N–C–C 111°)", "C2": "2 H at 1.10 Å (108° apart) and 2 C at 1.51 and 1.52 Å (C–C–C 110°)", "H1, H4 and H7": "1 N at 1.03 to 1.04 Å, facing 1 Br at 2.33 to 2.48 Å (N–H···Br 146 to 162°)", "H2, H3, H5 and H6": "1 C at 1.09 to 1.10 Å", "N": "3 H (1 at 1.03 and 2 at 1.04 Å) and 1 C at 1.49 Å", "Br": "2 H at 2.33 and 2.37 Å (100° apart)"}, "lowest_mixture_of_other_formulas": [{"formula": "NH4Br", "space_group": "P-43m", "share_of_atoms": 0.545, "formation_energy_eV_per_atom": -0.6, "structure_is_from": "the Materials Project"}, {"formula": "CH4", "space_group": "I-43m", "share_of_atoms": 0.341, "formation_energy_eV_per_atom": -0.258, "structure_is_from": "the Materials Project"}, {"formula": "C", "share_of_atoms": 0.114}], "energy_above_that_mixture_meV_per_atom": 60}, "measured": ["Measured at an unlisted temperature: a = 4.711 Å, b = 8.549 Å, c = 11.229 Å and β = 93.04° (Acta Crystallographica E, 2006; COD 2211754). The relaxed volume is 3.8% smaller. In the measured cell, the relaxed fractional coordinates put every atom but H within 0.04 Å of its measured place, and every H within 0.17 Å. A measured place of H is often rough, above all where it was found with X-rays, which hardly see H and put it too near the atom that it is bonded to.", "Measured: volume 10.26 Å³/atom (293 K, diffraction)."], "structure": {"cell": {"a": 4.578, "b": 8.494, "c": 11.191, "beta": 93.37}, "sites": [["C", "4e", 0.0775, 0.2021, 0.0713], ["C", "4e", 0.0983, 0.5599, 0.4717], ["H", "4e", -0.0072, 0.5798, 0.8499], ["H", "4e", 0.1848, 0.2582, -0.0023], ["H", "4e", 0.2042, 0.5065, 0.3963], ["H", "4e", 0.2206, 0.7227, 0.8061], ["H", "4e", 0.2419, 0.1701, 0.1419], ["H", "4e", 0.2711, 0.5977, 0.5374], ["H", "4e", 0.268, 0.6384, 0.9424], ["N", "4e", 0.1152, 0.6772, 0.8778], ["Br", "4e", 0.3866, 0.603, 0.1598]], "relaxed_in": "r²SCAN+rVV10", "before_relaxation": {"source": "a measured one from the Crystallography Open Database", "space_group": "P2_1/c", "cell": {"a": 4.711, "b": 8.549, "c": 11.229, "beta": 93.04}, "sites": [["C", "4e", 0.0747, 0.2, 0.0718], ["C", "4e", 0.0956, 0.5607, 0.4737], ["H", "4e", 0.0085, 0.597, 0.8541], ["H", "4e", 0.1773, 0.2444, 0.0073], ["H", "4e", 0.1941, 0.5145, 0.4087], ["H", "4e", 0.2029, 0.7181, 0.8183], ["H", "4e", 0.2129, 0.1663, 0.1337], ["H", "4e", 0.237, 0.5947, 0.5341], ["H", "4e", 0.24, 0.6475, 0.9359], ["N", "4e", 0.1131, 0.6784, 0.8792], ["Br", "4e", 0.3863, 0.599, 0.1614]]}}, "notes_on_the_results": {"notes": ["The strongest bonds, judged by their lengths, form separate C₄H₁₄N₂ groups and single Br atoms, and the shortest contact between those is H–Br at 2.33 Å. Between atoms other than H it is N–Br at 3.32 Å.", "The relaxed crystal is itself among the listed phases, and the Materials Project or the COD lists a sample in its space group.", "No moments survive from a start with parallel spins.", "The band gap is indirect, from the zone-boundary point k = (0.5, 0, 0) to Γ. The least direct gap lies at Γ. Here k is in the reciprocal axes of the conventional cell."]}, "run_times": {"relaxation_and_ground_state": ["The learned potential PET-MAD, first guess at the structure, which DFT may not use (44 atoms): 19 s on 4 vCPUs (AMD EPYC).", "r²SCAN+rVV10 single point (44 atoms, 24 k-points, spin-polarised): 9 s on 16 vCPUs (AMD EPYC).", "r²SCAN+rVV10 relaxation, 2 runs (44 atoms): 11 s (96 k-points, 2 steps) and 18 s (24 k-points, 9 steps) on 16 vCPUs (AMD EPYC).", "r²SCAN+rVV10 single point with band energies, 3 runs (44 atoms, 24 k-points): from 5 s (bands at 9 k-points) to 12 s (bands at 63 k-points) on 16 vCPUs (AMD EPYC), summing to 23 s.", "Together these used 18 vCPU-minutes."]}}